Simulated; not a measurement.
{"conductor": "IrAl (CsCl type)", "space_group": "Pm-3m (221)", "shape": "a free-standing (110) film", "atoms_in_the_bare_cut's_repeat": "Al5Ir5", "cover_on_the_upper_face": "Cl", "nominal_thickness_nm_at_r²SCAN's_lattice": 1.06, "series": ["The (110) films of IrAl (CsCl type), with Cl on the upper face", "Covers on the 1.06 nm (110) film of IrAl (CsCl type)"], "about": "The ballistic conductance counts the channels that are open along the current, with the atoms at rest. It's the most that this perfect periodic structure could pass, with ideal contacts, and isn't a resistivity: a real line conducts far less once it's longer than a mean free path, and roughness can scatter its surface's states most.", "method": "Plane-wave PAW DFT in VASP, in r²SCAN, PBEsol, RPBE and PBEsol+SOC, at 450 eV, with the datasets Al, Cl and Ir, about 13 Å of vacuum and no dipole correction. The structure is r²SCAN's, and in PBEsol and RPBE it's scaled evenly to that method's own bulk volume, without being relaxed again. PBEsol+SOC adds spin–orbit coupling to PBEsol's converged potential, without further self-consistency. The self-consistent run, which gives the work function, has a Gaussian smearing of 0.06 eV, and k-points that span 60 Å or more. In its fixed potential we took the bands and their slopes at 519 k-points in r²SCAN, on a mesh that is 2 times as fine near the Fermi level. Our own script then continued each level linearly across its cell of that mesh, found the chemical potential at 300 K, and averaged the number of open channels over the electrons' energies. The bulk's values are calculated likewise, along the same direction. The nominal thickness is that of a layer that holds the conductor's atoms at the bulk's mean volume for an atom. The adsorption energy is over the bare film and half of a molecule of Cl2, at 0 K and with no zero-point energy, so a negative one binds. 1 fΩ m² is 10⁻¹⁵ Ω m², and one quantum is 77.5 µS.", "structure_found_by": "It's a flat cut through the crystal. It keeps r²SCAN's bulk lattice along its plane, in the shortest repeat. PBEsol relaxed all its atoms, both as cut and from a shaken start with no symmetry. The shaken one ended no lower, to within 5 meV, so r²SCAN then relaxed the other. Longer repeats and other packings weren't searched, so it needn't be the lowest form, and a real film might reconstruct or break up. One Cl atom in each repeat was then set on the upper face at 6 places in turn, and the whole film was shaken and relaxed in PBEsol. Those ended up to 0.44 eV apart, and r²SCAN relaxed the lowest, in any symmetry that it nearly had and that cost it no energy. Other coverages, other orders and starts beneath the face weren't tried. The cover has one atom in each repeat of the bare film, or 7.9 per nm². It's perfectly ordered, so it changes the bands but scatters nothing. Its atoms lie 3.0 Å apart, in rows that are 4.2 Å apart and run at 0° to [001] and 90° to [1-10]. r²SCAN's relaxation has 0.1 eV of smearing, and k-points that span 40 Å or more. With those it also tried a start with parallel moments and one with mixed signs. No moment of 0.1 μB stayed that lowers the cell by 3 meV, so the final runs start with no spin.", "tests": "Our sums gave free electrons' exact conductance within 1% in one, two and three dimensions, but they can miscount at a node or a small gap, usually upwards, unless the mesh there is very fine. Several metals' bulk conductances are within about 1% of those that a second code, our DFT code, gave by another method, and CoSi's and CuAl2's within 3%. A finer mesh moved most tested bulks' by at most about 1%. In seven films, of Cu, Ru, Mo, NiAl, MoP, CoSi and NbAs, a cutoff of 600 eV, 5 Å more vacuum, denser k-points or a finer mesh for the bands moved r²SCAN's conductance by at most 1.1%, its excess energy by 0.4% and its work function by 0.03 eV (0.7%). ", "lab_check": "The conductance hasn't been checked against measurements. The work functions missed our check, on 24 clean faces of ten elements, in films of 1.5 nm or more, against Derry, Kern and Worth's recommended values (as arXiv:1902.07811 quotes them). On average r²SCAN's were 0.28 eV (5.9%) off, PBEsol's 0.20 eV (4.2%) and RPBE's 0.41 eV (8.7%), mostly too low, where our mark was 5%. Their changes between faces were 38 to 43% off, against a mark of 35%, though about 89% had the right sign.", "results": {"r²SCAN": {"ballistic_conductance_along": {"[001]": {"in_quanta_of_2e2_over_h_per_nm_of_width": 9.05, "per_area_of_the_cross_section_per_fOhm_m2": 0.662, "the_bulk's_per_fOhm_m2": 0.322, "over_the_bulk's": 2.05, "over_the_bare_film's": 0.838, "quanta_with_the_chemical_potential_shifted_by_eV": {"-0.2": 9.91, "-0.1": 9.42, "+0.1": 8.71, "+0.2": 7.85}, "conductivity_over_the_bulk's_if_all_states_had_one_lifetime": 1.91}, "[1-10]": {"in_quanta_of_2e2_over_h_per_nm_of_width": 4.79, "per_area_of_the_cross_section_per_fOhm_m2": 0.351, "the_bulk's_per_fOhm_m2": 0.306, "over_the_bulk's": 1.15, "over_the_bare_film's": 0.663, "quanta_with_the_chemical_potential_shifted_by_eV": {"-0.2": 5.39, "-0.1": 5.14, "+0.1": 4.42, "+0.2": 3.93}, "conductivity_over_the_bulk's_if_all_states_had_one_lifetime": 0.755}}, "density_of_states_at_the_chemical_potential_per_eV_and_atom_of_the_conductor": 0.265, "the_bulk's_density_of_states": 0.181, "mean_of_the_two_faces'_work_functions_eV": 5.17, "adsorption_energy_eV_per_atom": -1.76}, "PBEsol": {"lengths_scaled_by": 0.9989, "ballistic_conductance_along": {"[001]": {"in_quanta_of_2e2_over_h_per_nm_of_width": 9.19, "per_area_of_the_cross_section_per_fOhm_m2": 0.673, "the_bulk's_per_fOhm_m2": 0.343, "over_the_bulk's": 1.97, "over_the_bare_film's": 0.839, "quanta_with_the_chemical_potential_shifted_by_eV": {"-0.2": 10.1, "-0.1": 9.66, "+0.1": 8.66, "+0.2": 7.57}, "conductivity_over_the_bulk's_if_all_states_had_one_lifetime": 1.77}, "[1-10]": {"in_quanta_of_2e2_over_h_per_nm_of_width": 4.77, "per_area_of_the_cross_section_per_fOhm_m2": 0.35, "the_bulk's_per_fOhm_m2": 0.321, "over_the_bulk's": 1.09, "over_the_bare_film's": 0.639, "quanta_with_the_chemical_potential_shifted_by_eV": {"-0.2": 5.09, "-0.1": 5.13, "+0.1": 4.38, "+0.2": 3.88}, "conductivity_over_the_bulk's_if_all_states_had_one_lifetime": 0.664}}, "density_of_states_at_the_chemical_potential_per_eV_and_atom_of_the_conductor": 0.292, "the_bulk's_density_of_states": 0.194, "mean_of_the_two_faces'_work_functions_eV": 5.12, "adsorption_energy_eV_per_atom": -1.76}, "RPBE": {"lengths_scaled_by": 1.0122, "ballistic_conductance_along": {"[001]": {"in_quanta_of_2e2_over_h_per_nm_of_width": 9.14, "per_area_of_the_cross_section_per_fOhm_m2": 0.661, "the_bulk's_per_fOhm_m2": 0.345, "over_the_bulk's": 1.92, "over_the_bare_film's": 0.851, "quanta_with_the_chemical_potential_shifted_by_eV": {"-0.2": 10.1, "-0.1": 9.46, "+0.1": 8.66, "+0.2": 7.52}, "conductivity_over_the_bulk's_if_all_states_had_one_lifetime": 1.74}, "[1-10]": {"in_quanta_of_2e2_over_h_per_nm_of_width": 4.74, "per_area_of_the_cross_section_per_fOhm_m2": 0.343, "the_bulk's_per_fOhm_m2": 0.321, "over_the_bulk's": 1.07, "over_the_bare_film's": 0.649, "quanta_with_the_chemical_potential_shifted_by_eV": {"-0.2": 5.31, "-0.1": 5.05, "+0.1": 4.32, "+0.2": 3.79}, "conductivity_over_the_bulk's_if_all_states_had_one_lifetime": 0.664}}, "density_of_states_at_the_chemical_potential_per_eV_and_atom_of_the_conductor": 0.307, "the_bulk's_density_of_states": 0.21, "mean_of_the_two_faces'_work_functions_eV": 5.0, "adsorption_energy_eV_per_atom": -1.35}, "PBEsol+SOC": {"lengths_scaled_by": 0.9989, "ballistic_conductance_along": {"[001]": {"in_quanta_of_2e2_over_h_per_nm_of_width": 9.0, "per_area_of_the_cross_section_per_fOhm_m2": 0.66, "the_bulk's_per_fOhm_m2": 0.326, "over_the_bulk's": 2.02, "over_the_bare_film's": 0.885, "quanta_with_the_chemical_potential_shifted_by_eV": {"-0.2": 9.93, "-0.1": 9.57, "+0.1": 8.18, "+0.2": 7.31}, "conductivity_over_the_bulk's_if_all_states_had_one_lifetime": 1.86}, "[1-10]": {"in_quanta_of_2e2_over_h_per_nm_of_width": 4.75, "per_area_of_the_cross_section_per_fOhm_m2": 0.348, "the_bulk's_per_fOhm_m2": 0.307, "over_the_bulk's": 1.14, "over_the_bare_film's": 0.914, "quanta_with_the_chemical_potential_shifted_by_eV": {"-0.2": 4.97, "-0.1": 5.07, "+0.1": 4.31, "+0.2": 3.83}, "conductivity_over_the_bulk's_if_all_states_had_one_lifetime": 0.756}}, "density_of_states_at_the_chemical_potential_per_eV_and_atom_of_the_conductor": 0.305, "the_bulk's_density_of_states": 0.198}}, "agreement_on_the_conductance_per_area": {"[001]": {"range_across_methods_as_percent_of_their_mean": 2, "it_is": "above the bulk's in every method"}, "[1-10]": {"range_across_methods_as_percent_of_their_mean": 2, "it_is": "above the bulk's in every method"}}, "inside_the_film": {"about": "In r²SCAN. The shares of the conductance along [001] weigh each state by its projections on the atoms' spheres, which favour d orbitals.", "layers": 5, "spacings_of_the_top_layers_in_the_bulk_and_here_A": [[2.117, 2.167], [2.117, 2.1], [2.117, 2.113]], "the_cover": {"atoms_per_nm2": 7.9, "height_over_the_conductor's_highest_atom_A": 1.78, "bonds_within_1.25_times_its_shortest_A": {"Al": [2.48, 2.48], "Ir": [2.49]}, "percent_of_the_conductance": 2.0}, "percent_of_the_conductance_by_layer_from_the_top": [["AlIr", 17.4], ["AlIr", 17.2], ["AlIr", 14.4], ["AlIr", 19.2], ["AlIr", 29.8]]}, "structure_in_r²SCAN": {"repeat_A": [[2.994, 0.0, 0.0], [0.0, 4.2342, 0.0]], "currents'_directions": {"[001]": [1.0, 0.0, 0.0], "[1-10]": [0.0, 1.0, 0.0]}, "atoms_A": [["Al", 1.59, 2.201, 7.383], ["Ir", 0.093, 0.086, 7.592], ["Al", 1.59, 0.078, 9.583], ["Ir", 0.093, 2.192, 9.666], ["Al", 1.59, 2.2, 11.748], ["Ir", 0.093, 0.077, 11.725], ["Al", 1.59, 0.072, 13.846], ["Ir", 0.093, 2.192, 13.827], ["Al", 1.59, 2.309, 16.177], ["Ir", 0.093, 0.252, 15.829], ["Cl", 0.093, -1.047, 17.954]]}, "notes_on_the_results": {"doubts": ["Cl atoms this close in their rows probably repel one another, so they bind more weakly than in a sparser cover, and their overlap may be much of the change in conductance."]}, "run_times": ["r²SCAN relaxation of a bulk crystal, in VASP, 2 runs (2 atoms): 14 to 30 s each on 16 vCPUs (AMD EPYC, Intel Xeon).", "r²SCAN bands of a bulk crystal, in VASP (2 atoms): 259 s on 16 vCPUs (AMD EPYC).", "PBEsol relaxation of a bulk crystal, in VASP, 2 runs (2 atoms): 6 to 9 s each on 16 vCPUs (AMD EPYC, Intel Xeon).", "PBEsol bands of a bulk crystal, in VASP (2 atoms): 107 s on 16 vCPUs (AMD EPYC).", "RPBE relaxation of a bulk crystal, in VASP, 2 runs (2 atoms): 5 to 11 s each on 16 vCPUs (Intel Xeon).", "RPBE bands of a bulk crystal, in VASP (2 atoms): 81 s on 16 vCPUs (AMD EPYC).", "PBEsol bands with spin–orbit coupling of a bulk crystal, in VASP (2 atoms): 202 s on 16 vCPUs (Intel Xeon).", "PBEsol relaxation of a film, in VASP, 9 runs (10 to 11 atoms): 45 to 743 s each on 16 vCPUs (AMD EPYC, Intel Xeon).", "r²SCAN relaxation of a film, in VASP, 2 runs (10 to 11 atoms): 339 to 417 s each on 16 vCPUs (AMD EPYC).", "r²SCAN single point of a film, in VASP, 5 runs (10 to 11 atoms): 181 to 554 s each on 16 vCPUs (AMD EPYC, Intel Xeon).", "r²SCAN bands of a film, in VASP, 2 runs (10 to 11 atoms): 1,462 to 3,271 s each on 16 vCPUs (AMD EPYC).", "r²SCAN single point of a bulk crystal, in VASP (2 atoms): 103 s on 16 vCPUs (AMD EPYC).", "PBEsol bands of a film, in VASP, 2 runs (10 to 11 atoms): 877 to 1,521 s each on 16 vCPUs (AMD EPYC, Intel Xeon).", "PBEsol single point of a bulk crystal, in VASP (2 atoms): 40 s on 16 vCPUs (AMD EPYC).", "RPBE bands of a film, in VASP, 2 runs (10 to 11 atoms): 604 to 768 s each on 16 vCPUs (AMD EPYC, Intel Xeon).", "RPBE single point of a bulk crystal, in VASP (2 atoms): 69 s on 16 vCPUs (AMD EPYC).", "PBEsol bands with spin–orbit coupling of a film, in VASP, 2 runs (10 to 11 atoms): 1,408 to 3,490 s each on 16 vCPUs (AMD EPYC).", "PBEsol relaxation of a film, in VASP, which ended unfinished, 3 runs (11 atoms): 1,360 to 1,590 s each on 16 vCPUs (AMD EPYC).", "r²SCAN relaxation of a molecule, in VASP, 2 runs (2 atoms): 20 to 36 s each on 16 vCPUs (Intel Xeon).", "r²SCAN single point of a molecule, in VASP (2 atoms): 18 s on 16 vCPUs (AMD EPYC).", "PBEsol single point of a film, in VASP (10 atoms): 114 s on 16 vCPUs (AMD EPYC).", "PBEsol relaxation of a molecule, in VASP, 2 runs (2 atoms): 10 to 11 s each on 16 vCPUs (Intel Xeon).", "PBEsol single point of a molecule, in VASP (2 atoms): 6 s on 16 vCPUs (Intel Xeon).", "RPBE single point of a film, in VASP (10 atoms): 101 s on 16 vCPUs (Intel Xeon).", "RPBE relaxation of a molecule, in VASP, 2 runs (2 atoms): 8 to 14 s each on 16 vCPUs (AMD EPYC).", "RPBE single point of a molecule, in VASP (2 atoms): 9 s on 16 vCPUs (AMD EPYC)."]}